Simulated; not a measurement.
{"formula": "Ba3Se4I2", "space_group": "C2/c", "property": "surface energy and band edges", "of": {"face": "(1 1 0)", "termination": "I, with Se at 0.54 Å beneath it as cut"}, "method": {"name": "r²SCAN+rVV10 on a slab, with HSE06 for the band edges that are marked so", "program": "dft", "known_error": "In our tests on ten faces, ionisation energies were on average 0.4 eV off in HSE06 and 0.8 in r²SCAN, and up to 1.1 and 1.7 too low (MgO), and seven faces' affinities 0.3 and 0.4 eV off on average, and up to 0.9 and 1.2; the surface energy is untested."}, "notes": ["The band edges given are the crystal's own.", "Broken Se–Se bonds may be left dangling, and a face that rebonds can have a far lower energy and other band edges.", "The surface stress is rough: in our test on one face of a metal, it went from 0.8 to 1.9 N/m with the mesh and the thickness.", "The cut breaks 7.9 Ba–I (3.52 to 3.78 Å), 2.6 Ba–Se (3.23 Å) and 1.3 Se–Se (2.39 Å) bonds per nm², for the two new faces together.", "The slab is bare and stoichiometric. A learned potential (PET-OMat) chose its cut and starting positions, from which r²SCAN+rVV10 relaxed it, with its middle held. A reconstruction may have been missed.", "The values leave out spin–orbit coupling.", "The remaining notes are on the crystal's structure and ground state.", "The gap in r²SCAN+rVV10 is typically 20 to 30% too narrow, by our tests."], "caution": "Some of these results are doubtful; see the notes after them.", "structure": {"cell": {"a": 15.176, "b": 10.429, "c": 8.385, "beta": 103.35}, "sites": [["Ba", "4e", 0, 0.1645, 0.25], ["Ba", "8f", 0.1727, 0.4041, 0.7436], ["Se", "8f", 0.0374, 0.3986, 0.9995], ["Se", "8f", 0.1968, 0.295, 0.3857], ["I", "8f", 0.1325, 0.0983, 0.928]], "relaxed_in": "r²SCAN+rVV10", "starting_structure": "a calculated one from the Open Quantum Materials Database", "slab": {"atoms": 54, "thickness_A": 25.6, "surface_cell": {"a": 8.38, "b": 9.21, "gamma": 79.0}}}, "values": {"surface_energy_J_per_m2": 0.61, "ionisation_energy_eV": 5.51, "electron_affinity_eV": 3.6, "ionisation_energy_hse06_eV": 5.81, "electron_affinity_hse06_eV": 3.28, "work_function_eV": 5.38, "gap_at_face_eV": 0.0, "tensile_surface_stress_averaged_over_directions_N_per_m": 0.3, "outer_atoms_move_out_from_slab_middle_A": {"I": -0.15}}, "ground_state": {"method": "r²SCAN+rVV10", "program": "dft", "energy_above_hull_meV_per_atom": 0, "magnetic_order": "none"}, "notes_on_the_results": {"notes": ["The face has states of its own at the Fermi level. Moments or a larger reconstruction could open a gap and lower the energy.", "HSE06 was run on a mesh that is coarse for a slab with no gap, so its band edges are less sure.", "Another cut of this face gives 0.53 J/m², as the mean of its two sides.", "Another cut of this face, which the learned potential puts about as low or lower, wasn't calculated to the end or failed a check."]}, "run_times": {"this_property": ["The learned potential PET-OMat, first guess at the structure, which DFT may not use (18 atoms): 10 s on 4 vCPUs (Intel Xeon).", "The learned potential PET-OMat, screening and relaxations of candidate slabs, 3 runs (at most 128 atoms): from 78 s (1 face) to 5.9 min (15 faces) on 16 vCPUs, summing to 8.7 min.", "r²SCAN+rVV10 single point, 21 runs: from 20 s (36 atoms, 16 k-points) to 13 min (108 atoms, 15 k-points, cell with vacuum) on 16 vCPUs, summing to 52 min.", "r²SCAN+rVV10 single point, 3 runs (18 atoms): from 42 s (3×3×3 k-mesh) to 52 s (24 k-points) on 4 vCPUs (Intel Xeon), summing to 2.3 min.", "r²SCAN+rVV10 relaxation in a fixed cell, 9 runs (cell with vacuum): from 43 s (36 atoms, 4 k-points, 5 steps) to 6.4 min (54 atoms, 20 k-points, 4 steps) on 16 vCPUs (Intel Xeon), summing to 20 min.", "r²SCAN+rVV10 single point with band energies, 3 runs (54 atoms, cell with vacuum): from 65 s (9 k-points, bands at 14 k-points) to 5.4 min (9 k-points, bands at 17 k-points) on 16 vCPUs, summing to 9.0 min.", "r²SCAN+rVV10 single point with band energies, 2 runs (18 atoms, bands at 1 k-point): 27 s (12 k-points) and 33 s (18 k-points) on 4 vCPUs (Intel Xeon).", "HSE06 single point with band energies (18 atoms, 18 k-points, bands at 2 k-points): 35 s on 32 vCPUs (Intel Xeon).", "HSE06 single point, 4 runs (36 atoms, cell with vacuum): from 1.7 min to 4.3 min (both of those: 4 k-points) on 16 vCPUs, summing to 11 min.", "Together these used 28 vCPU-hours.", "These runs were for 6 cuts of its faces together."]}}